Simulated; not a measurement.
{"series": "X–H + NH₃ → X–NH₂ + H₂ (X is the site's own atom), at the dangling bond that H113 leaves in a stack of SiO₂ on Si(001) (model 3), and in stacks of the same bonding, by the channel's share of Ge", "what_changes": "the channel's share of Ge", "about": "These values are gathered from the members' own records, and the series may have further members that aren't given here. A pair of members is compared in the methods that have both. The methods disagree on it if two put it in opposite orders, each by more than any stated margin, and it's otherwise too close to tell if one is within that margin. Signs are counted likewise. A percentage is null where the mean size is within the margin. Agreement between methods doesn't show that they're right.", "quantities": [{"quantity": "the barrier from the start, in eV", "methods_and_checks": [{"for": ["0%: a dangling bond on Si, backed by three O, with Si"], "about": "Plane-wave PAW DFT, with waves that fade out about a cutoff of 510 eV and end at 561, the one k-point (¼, ¼, ¼) and 0.01 eV of Gaussian smearing. A learned potential proposed each route, and r²SCAN and HSE06 each relaxed its ends and its elastic band, unless a member's note says otherwise. The other hybrids are single points on HSE06's path, and the other functionals on r²SCAN's. Each member has its own lowest route, so the partner atoms can differ, as well as what the series changes. A route has a start and an end. Each is this route's own local minimum, with the reactants or the products side by side, and their lowest form can lie well under it. Against 10 measured activation energies of H₂'s reaction with dangling bonds and of the H's loss, with zero-point terms, HSE06 was 0.35 eV off on average (16% of their size). That missed our marks, but beat predicting no change between like cases. The others' mean misses were: HISS 0.36 eV (17%), r²SCAN 0.39 eV (18%). At the Si and Ge of a channel, its barriers counted from H₂ in the gas were on average 0.33 eV too low (21%), and its energies to free an H atom 0.48 eV too high (18%). Some of the measured barriers count from H₂ dissolved in the oxide, which could move that first error by 0.1 eV (6%) either way. Those are all in Si, SiGe, SiC or SiO₂, and no other material's, passivant's or step's energy was checked. On SiO₂ on Si(001) (model 3): The disorder of so small a cell leaves a built-in field of about 0.5 V/nm in the film, in HSE06, which shifts its levels with depth."}, {"for": ["25%: a dangling bond on Si, backed by three O, with Si₀.₇₅Ge₀.₂₅"], "about": "Plane-wave PAW DFT, with waves that fade out about a cutoff of 510 eV and end at 561, the one k-point (¼, ¼, ¼) and 0.01 eV of Gaussian smearing. A learned potential proposed each route, and r²SCAN and HSE06 each relaxed its ends and its elastic band, unless a member's note says otherwise. The other hybrids are single points on HSE06's path, and the other functionals on r²SCAN's. Each member has its own lowest route, so the partner atoms can differ, as well as what the series changes. A route has a start and an end. Each is this route's own local minimum, with the reactants or the products side by side, and their lowest form can lie well under it. Against 10 measured activation energies of H₂'s reaction with dangling bonds and of the H's loss, with zero-point terms, HSE06 was 0.35 eV off on average (16% of their size). That missed our marks, but beat predicting no change between like cases. The others' mean misses were: HISS 0.36 eV (17%), r²SCAN 0.39 eV (18%). At the Si and Ge of a channel, its barriers counted from H₂ in the gas were on average 0.33 eV too low (21%), and its energies to free an H atom 0.48 eV too high (18%). Some of the measured barriers count from H₂ dissolved in the oxide, which could move that first error by 0.1 eV (6%) either way. Those are all in Si, SiGe, SiC or SiO₂, and no other material's, passivant's or step's energy was checked. On SiO₂ on strained Si₀.₇₅Ge₀.₂₅(001): The disorder of so small a cell leaves a built-in field of about 0.5 V/nm in the film, in HSE06, which shifts its levels with depth. The alloy's order has two planes of pure Si and two of half Ge in turn, which a trend with depth will follow. The three planes beside interface 2 have no Ge."}, {"for": ["50%: a dangling bond on Si, backed by three O, with Si₀.₅Ge₀.₅"], "about": "Plane-wave PAW DFT, with waves that fade out about a cutoff of 510 eV and end at 561, the one k-point (¼, ¼, ¼) and 0.01 eV of Gaussian smearing. A learned potential proposed each route, and r²SCAN and HSE06 each relaxed its ends and its elastic band, unless a member's note says otherwise. The other hybrids are single points on HSE06's path, and the other functionals on r²SCAN's. Each member has its own lowest route, so the partner atoms can differ, as well as what the series changes. A route has a start and an end. Each is this route's own local minimum, with the reactants or the products side by side, and their lowest form can lie well under it. Against 10 measured activation energies of H₂'s reaction with dangling bonds and of the H's loss, with zero-point terms, HSE06 was 0.35 eV off on average (16% of their size). That missed our marks, but beat predicting no change between like cases. The others' mean misses were: HISS 0.36 eV (17%), r²SCAN 0.39 eV (18%). At the Si and Ge of a channel, its barriers counted from H₂ in the gas were on average 0.33 eV too low (21%), and its energies to free an H atom 0.48 eV too high (18%). Some of the measured barriers count from H₂ dissolved in the oxide, which could move that first error by 0.1 eV (6%) either way. Those are all in Si, SiGe, SiC or SiO₂, and no other material's, passivant's or step's energy was checked. On SiO₂ on strained Si₀.₅Ge₀.₅(001): The disorder of so small a cell leaves a built-in field of about 0.5 V/nm in the film, in HSE06, which shifts its levels with depth."}], "members": [{"member": "0%: a dangling bond on Si, backed by three O, with Si", "note": "In HSE06 the program warned that an end may lie above its minimum, which would make the barrier from it too low. In r²SCAN another route's start, with the reactants placed otherwise, lies 0.14 eV under this one's, so the barrier from there is that much higher. In r²SCAN another route's end, with the products placed otherwise, lies 0.13 eV under this one's, so the barrier from there is that much higher.", "HSE06": 1.41, "HISS": 1.57, "r²SCAN": 1.39, "r²SCAN+rVV10": 1.39, "RPBE": 1.21}, {"member": "25%: a dangling bond on Si, backed by three O, with Si₀.₇₅Ge₀.₂₅", "note": "In HSE06 the program warned that an end may lie above its minimum, which would make the barrier from it too low. In r²SCAN another route's start, with the reactants placed otherwise, lies 0.13 eV under this one's, so the barrier from there is that much higher. In r²SCAN another route's end, with the products placed otherwise, lies 0.12 eV under this one's, so the barrier from there is that much higher.", "HSE06": 1.4, "HISS": 1.57, "r²SCAN": 1.39, "r²SCAN+rVV10": 1.38, "RPBE": 1.2}, {"member": "50%: a dangling bond on Si, backed by three O, with Si₀.₅Ge₀.₅", "note": "In HSE06 the program warned that an end may lie above its minimum, which would make the barrier from it too low. In r²SCAN another route's start, with the reactants placed otherwise, lies 0.14 eV under this one's, so the barrier from there is that much higher. In r²SCAN another route's end, with the products placed otherwise, lies 0.14 eV under this one's, so the barrier from there is that much higher.", "HSE06": 1.39, "HISS": 1.57, "r²SCAN": 1.39, "r²SCAN+rVV10": 1.38, "RPBE": 1.18}], "agreement": {"margin": 0.05, "all methods": {"on_each_member's_sign": {"agree": 3, "disagree": 0}, "on_each_pair's_order": {"agree": 0, "disagree": 0, "too_close_to_tell": 3}}, "HISS against HSE06": {"on_each_member's_sign": {"agree": 3, "disagree": 0}, "on_each_pair's_order": {"agree": 0, "disagree": 0, "too_close_to_tell": 3}, "mean_difference": 0.17, "mean_absolute_difference_as_percent_of_the_mean_size": 12.1, "mean_absolute_difference_in_changes_between_members_as_percent_of_their_mean_size": null}, "r²SCAN against HSE06": {"on_each_member's_sign": {"agree": 3, "disagree": 0}, "on_each_pair's_order": {"agree": 0, "disagree": 0, "too_close_to_tell": 3}, "mean_difference": -0.01, "mean_absolute_difference_as_percent_of_the_mean_size": 0.7, "mean_absolute_difference_in_changes_between_members_as_percent_of_their_mean_size": null}, "r²SCAN+rVV10 against HSE06": {"on_each_member's_sign": {"agree": 3, "disagree": 0}, "on_each_pair's_order": {"agree": 0, "disagree": 0, "too_close_to_tell": 3}, "mean_difference": -0.0167, "mean_absolute_difference_as_percent_of_the_mean_size": 1.2, "mean_absolute_difference_in_changes_between_members_as_percent_of_their_mean_size": null}, "RPBE against HSE06": {"on_each_member's_sign": {"agree": 3, "disagree": 0}, "on_each_pair's_order": {"agree": 0, "disagree": 0, "too_close_to_tell": 3}, "mean_difference": -0.203, "mean_absolute_difference_as_percent_of_the_mean_size": 14.5, "mean_absolute_difference_in_changes_between_members_as_percent_of_their_mean_size": null}}}, {"quantity": "the reverse barrier, in eV", "methods_and_checks": [{"for": ["0%: a dangling bond on Si, backed by three O, with Si"], "about": "Plane-wave PAW DFT, with waves that fade out about a cutoff of 510 eV and end at 561, the one k-point (¼, ¼, ¼) and 0.01 eV of Gaussian smearing. A learned potential proposed each route, and r²SCAN and HSE06 each relaxed its ends and its elastic band, unless a member's note says otherwise. The other hybrids are single points on HSE06's path, and the other functionals on r²SCAN's. Each member has its own lowest route, so the partner atoms can differ, as well as what the series changes. A route has a start and an end. Each is this route's own local minimum, with the reactants or the products side by side, and their lowest form can lie well under it. Against 10 measured activation energies of H₂'s reaction with dangling bonds and of the H's loss, with zero-point terms, HSE06 was 0.35 eV off on average (16% of their size). That missed our marks, but beat predicting no change between like cases. The others' mean misses were: HISS 0.36 eV (17%), r²SCAN 0.39 eV (18%). At the Si and Ge of a channel, its barriers counted from H₂ in the gas were on average 0.33 eV too low (21%), and its energies to free an H atom 0.48 eV too high (18%). Some of the measured barriers count from H₂ dissolved in the oxide, which could move that first error by 0.1 eV (6%) either way. Those are all in Si, SiGe, SiC or SiO₂, and no other material's, passivant's or step's energy was checked. On SiO₂ on Si(001) (model 3): The disorder of so small a cell leaves a built-in field of about 0.5 V/nm in the film, in HSE06, which shifts its levels with depth."}, {"for": ["25%: a dangling bond on Si, backed by three O, with Si₀.₇₅Ge₀.₂₅"], "about": "Plane-wave PAW DFT, with waves that fade out about a cutoff of 510 eV and end at 561, the one k-point (¼, ¼, ¼) and 0.01 eV of Gaussian smearing. A learned potential proposed each route, and r²SCAN and HSE06 each relaxed its ends and its elastic band, unless a member's note says otherwise. The other hybrids are single points on HSE06's path, and the other functionals on r²SCAN's. Each member has its own lowest route, so the partner atoms can differ, as well as what the series changes. A route has a start and an end. Each is this route's own local minimum, with the reactants or the products side by side, and their lowest form can lie well under it. Against 10 measured activation energies of H₂'s reaction with dangling bonds and of the H's loss, with zero-point terms, HSE06 was 0.35 eV off on average (16% of their size). That missed our marks, but beat predicting no change between like cases. The others' mean misses were: HISS 0.36 eV (17%), r²SCAN 0.39 eV (18%). At the Si and Ge of a channel, its barriers counted from H₂ in the gas were on average 0.33 eV too low (21%), and its energies to free an H atom 0.48 eV too high (18%). Some of the measured barriers count from H₂ dissolved in the oxide, which could move that first error by 0.1 eV (6%) either way. Those are all in Si, SiGe, SiC or SiO₂, and no other material's, passivant's or step's energy was checked. On SiO₂ on strained Si₀.₇₅Ge₀.₂₅(001): The disorder of so small a cell leaves a built-in field of about 0.5 V/nm in the film, in HSE06, which shifts its levels with depth. The alloy's order has two planes of pure Si and two of half Ge in turn, which a trend with depth will follow. The three planes beside interface 2 have no Ge."}, {"for": ["50%: a dangling bond on Si, backed by three O, with Si₀.₅Ge₀.₅"], "about": "Plane-wave PAW DFT, with waves that fade out about a cutoff of 510 eV and end at 561, the one k-point (¼, ¼, ¼) and 0.01 eV of Gaussian smearing. A learned potential proposed each route, and r²SCAN and HSE06 each relaxed its ends and its elastic band, unless a member's note says otherwise. The other hybrids are single points on HSE06's path, and the other functionals on r²SCAN's. Each member has its own lowest route, so the partner atoms can differ, as well as what the series changes. A route has a start and an end. Each is this route's own local minimum, with the reactants or the products side by side, and their lowest form can lie well under it. Against 10 measured activation energies of H₂'s reaction with dangling bonds and of the H's loss, with zero-point terms, HSE06 was 0.35 eV off on average (16% of their size). That missed our marks, but beat predicting no change between like cases. The others' mean misses were: HISS 0.36 eV (17%), r²SCAN 0.39 eV (18%). At the Si and Ge of a channel, its barriers counted from H₂ in the gas were on average 0.33 eV too low (21%), and its energies to free an H atom 0.48 eV too high (18%). Some of the measured barriers count from H₂ dissolved in the oxide, which could move that first error by 0.1 eV (6%) either way. Those are all in Si, SiGe, SiC or SiO₂, and no other material's, passivant's or step's energy was checked. On SiO₂ on strained Si₀.₅Ge₀.₅(001): The disorder of so small a cell leaves a built-in field of about 0.5 V/nm in the film, in HSE06, which shifts its levels with depth."}], "members": [{"member": "0%: a dangling bond on Si, backed by three O, with Si", "note": "In HSE06 the program warned that an end may lie above its minimum, which would make the barrier from it too low. In r²SCAN another route's start, with the reactants placed otherwise, lies 0.14 eV under this one's, so the barrier from there is that much higher. In r²SCAN another route's end, with the products placed otherwise, lies 0.13 eV under this one's, so the barrier from there is that much higher.", "HSE06": 1.64, "HISS": 1.82, "r²SCAN": 1.68, "r²SCAN+rVV10": 1.68, "RPBE": 1.52}, {"member": "25%: a dangling bond on Si, backed by three O, with Si₀.₇₅Ge₀.₂₅", "note": "In HSE06 the program warned that an end may lie above its minimum, which would make the barrier from it too low. In r²SCAN another route's start, with the reactants placed otherwise, lies 0.13 eV under this one's, so the barrier from there is that much higher. In r²SCAN another route's end, with the products placed otherwise, lies 0.12 eV under this one's, so the barrier from there is that much higher.", "HSE06": 1.64, "HISS": 1.83, "r²SCAN": 1.69, "r²SCAN+rVV10": 1.69, "RPBE": 1.51}, {"member": "50%: a dangling bond on Si, backed by three O, with Si₀.₅Ge₀.₅", "note": "In HSE06 the program warned that an end may lie above its minimum, which would make the barrier from it too low. In r²SCAN another route's start, with the reactants placed otherwise, lies 0.14 eV under this one's, so the barrier from there is that much higher. In r²SCAN another route's end, with the products placed otherwise, lies 0.14 eV under this one's, so the barrier from there is that much higher.", "HSE06": 1.63, "HISS": 1.81, "r²SCAN": 1.67, "r²SCAN+rVV10": 1.67, "RPBE": 1.51}], "agreement": {"margin": 0.05, "all methods": {"on_each_member's_sign": {"agree": 3, "disagree": 0}, "on_each_pair's_order": {"agree": 0, "disagree": 0, "too_close_to_tell": 3}}, "HISS against HSE06": {"on_each_member's_sign": {"agree": 3, "disagree": 0}, "on_each_pair's_order": {"agree": 0, "disagree": 0, "too_close_to_tell": 3}, "mean_difference": 0.183, "mean_absolute_difference_as_percent_of_the_mean_size": 11.2, "mean_absolute_difference_in_changes_between_members_as_percent_of_their_mean_size": null}, "r²SCAN against HSE06": {"on_each_member's_sign": {"agree": 3, "disagree": 0}, "on_each_pair's_order": {"agree": 0, "disagree": 0, "too_close_to_tell": 3}, "mean_difference": 0.0433, "mean_absolute_difference_as_percent_of_the_mean_size": 2.6, "mean_absolute_difference_in_changes_between_members_as_percent_of_their_mean_size": null}, "r²SCAN+rVV10 against HSE06": {"on_each_member's_sign": {"agree": 3, "disagree": 0}, "on_each_pair's_order": {"agree": 0, "disagree": 0, "too_close_to_tell": 3}, "mean_difference": 0.0433, "mean_absolute_difference_as_percent_of_the_mean_size": 2.6, "mean_absolute_difference_in_changes_between_members_as_percent_of_their_mean_size": null}, "RPBE against HSE06": {"on_each_member's_sign": {"agree": 3, "disagree": 0}, "on_each_pair's_order": {"agree": 0, "disagree": 0, "too_close_to_tell": 3}, "mean_difference": -0.123, "mean_absolute_difference_as_percent_of_the_mean_size": 7.5, "mean_absolute_difference_in_changes_between_members_as_percent_of_their_mean_size": null}}}, {"quantity": "the reaction energy, in eV", "methods_and_checks": [{"for": ["0%: a dangling bond on Si, backed by three O, with Si"], "about": "Plane-wave PAW DFT, with waves that fade out about a cutoff of 510 eV and end at 561, the one k-point (¼, ¼, ¼) and 0.01 eV of Gaussian smearing. A learned potential proposed each route, and r²SCAN and HSE06 each relaxed its ends and its elastic band, unless a member's note says otherwise. The other hybrids are single points on HSE06's path, and the other functionals on r²SCAN's. Each member has its own lowest route, so the partner atoms can differ, as well as what the series changes. A route has a start and an end. Each is this route's own local minimum, with the reactants or the products side by side, and their lowest form can lie well under it. Against 10 measured activation energies of H₂'s reaction with dangling bonds and of the H's loss, with zero-point terms, HSE06 was 0.35 eV off on average (16% of their size). That missed our marks, but beat predicting no change between like cases. The others' mean misses were: HISS 0.36 eV (17%), r²SCAN 0.39 eV (18%). At the Si and Ge of a channel, its barriers counted from H₂ in the gas were on average 0.33 eV too low (21%), and its energies to free an H atom 0.48 eV too high (18%). Some of the measured barriers count from H₂ dissolved in the oxide, which could move that first error by 0.1 eV (6%) either way. Those are all in Si, SiGe, SiC or SiO₂, and no other material's, passivant's or step's energy was checked. On SiO₂ on Si(001) (model 3): The disorder of so small a cell leaves a built-in field of about 0.5 V/nm in the film, in HSE06, which shifts its levels with depth."}, {"for": ["25%: a dangling bond on Si, backed by three O, with Si₀.₇₅Ge₀.₂₅"], "about": "Plane-wave PAW DFT, with waves that fade out about a cutoff of 510 eV and end at 561, the one k-point (¼, ¼, ¼) and 0.01 eV of Gaussian smearing. A learned potential proposed each route, and r²SCAN and HSE06 each relaxed its ends and its elastic band, unless a member's note says otherwise. The other hybrids are single points on HSE06's path, and the other functionals on r²SCAN's. Each member has its own lowest route, so the partner atoms can differ, as well as what the series changes. A route has a start and an end. Each is this route's own local minimum, with the reactants or the products side by side, and their lowest form can lie well under it. Against 10 measured activation energies of H₂'s reaction with dangling bonds and of the H's loss, with zero-point terms, HSE06 was 0.35 eV off on average (16% of their size). That missed our marks, but beat predicting no change between like cases. The others' mean misses were: HISS 0.36 eV (17%), r²SCAN 0.39 eV (18%). At the Si and Ge of a channel, its barriers counted from H₂ in the gas were on average 0.33 eV too low (21%), and its energies to free an H atom 0.48 eV too high (18%). Some of the measured barriers count from H₂ dissolved in the oxide, which could move that first error by 0.1 eV (6%) either way. Those are all in Si, SiGe, SiC or SiO₂, and no other material's, passivant's or step's energy was checked. On SiO₂ on strained Si₀.₇₅Ge₀.₂₅(001): The disorder of so small a cell leaves a built-in field of about 0.5 V/nm in the film, in HSE06, which shifts its levels with depth. The alloy's order has two planes of pure Si and two of half Ge in turn, which a trend with depth will follow. The three planes beside interface 2 have no Ge."}, {"for": ["50%: a dangling bond on Si, backed by three O, with Si₀.₅Ge₀.₅"], "about": "Plane-wave PAW DFT, with waves that fade out about a cutoff of 510 eV and end at 561, the one k-point (¼, ¼, ¼) and 0.01 eV of Gaussian smearing. A learned potential proposed each route, and r²SCAN and HSE06 each relaxed its ends and its elastic band, unless a member's note says otherwise. The other hybrids are single points on HSE06's path, and the other functionals on r²SCAN's. Each member has its own lowest route, so the partner atoms can differ, as well as what the series changes. A route has a start and an end. Each is this route's own local minimum, with the reactants or the products side by side, and their lowest form can lie well under it. Against 10 measured activation energies of H₂'s reaction with dangling bonds and of the H's loss, with zero-point terms, HSE06 was 0.35 eV off on average (16% of their size). That missed our marks, but beat predicting no change between like cases. The others' mean misses were: HISS 0.36 eV (17%), r²SCAN 0.39 eV (18%). At the Si and Ge of a channel, its barriers counted from H₂ in the gas were on average 0.33 eV too low (21%), and its energies to free an H atom 0.48 eV too high (18%). Some of the measured barriers count from H₂ dissolved in the oxide, which could move that first error by 0.1 eV (6%) either way. Those are all in Si, SiGe, SiC or SiO₂, and no other material's, passivant's or step's energy was checked. On SiO₂ on strained Si₀.₅Ge₀.₅(001): The disorder of so small a cell leaves a built-in field of about 0.5 V/nm in the film, in HSE06, which shifts its levels with depth."}], "members": [{"member": "0%: a dangling bond on Si, backed by three O, with Si", "note": "In HSE06 the program warned that an end may lie above its minimum, which would make the barrier from it too low. In r²SCAN another route's start, with the reactants placed otherwise, lies 0.14 eV under this one's, so the barrier from there is that much higher. In r²SCAN another route's end, with the products placed otherwise, lies 0.13 eV under this one's, so the barrier from there is that much higher.", "HSE06": -0.23, "HISS": -0.25, "r²SCAN": -0.29, "r²SCAN+rVV10": -0.3, "RPBE": -0.32}, {"member": "25%: a dangling bond on Si, backed by three O, with Si₀.₇₅Ge₀.₂₅", "note": "In HSE06 the program warned that an end may lie above its minimum, which would make the barrier from it too low. In r²SCAN another route's start, with the reactants placed otherwise, lies 0.13 eV under this one's, so the barrier from there is that much higher. In r²SCAN another route's end, with the products placed otherwise, lies 0.12 eV under this one's, so the barrier from there is that much higher.", "HSE06": -0.24, "HISS": -0.26, "r²SCAN": -0.29, "r²SCAN+rVV10": -0.31, "RPBE": -0.31}, {"member": "50%: a dangling bond on Si, backed by three O, with Si₀.₅Ge₀.₅", "note": "In HSE06 the program warned that an end may lie above its minimum, which would make the barrier from it too low. In r²SCAN another route's start, with the reactants placed otherwise, lies 0.14 eV under this one's, so the barrier from there is that much higher. In r²SCAN another route's end, with the products placed otherwise, lies 0.14 eV under this one's, so the barrier from there is that much higher.", "HSE06": -0.24, "HISS": -0.25, "r²SCAN": -0.29, "r²SCAN+rVV10": -0.3, "RPBE": -0.33}], "agreement": {"margin": 0.05, "all methods": {"on_each_member's_sign": {"agree": 3, "disagree": 0}, "on_each_pair's_order": {"agree": 0, "disagree": 0, "too_close_to_tell": 3}}, "HISS against HSE06": {"on_each_member's_sign": {"agree": 3, "disagree": 0}, "on_each_pair's_order": {"agree": 0, "disagree": 0, "too_close_to_tell": 3}, "mean_difference": -0.0167, "mean_absolute_difference_as_percent_of_the_mean_size": 7.0, "mean_absolute_difference_in_changes_between_members_as_percent_of_their_mean_size": null}, "r²SCAN against HSE06": {"on_each_member's_sign": {"agree": 3, "disagree": 0}, "on_each_pair's_order": {"agree": 0, "disagree": 0, "too_close_to_tell": 3}, "mean_difference": -0.0533, "mean_absolute_difference_as_percent_of_the_mean_size": 22.5, "mean_absolute_difference_in_changes_between_members_as_percent_of_their_mean_size": null}, "r²SCAN+rVV10 against HSE06": {"on_each_member's_sign": {"agree": 3, "disagree": 0}, "on_each_pair's_order": {"agree": 0, "disagree": 0, "too_close_to_tell": 3}, "mean_difference": -0.0667, "mean_absolute_difference_as_percent_of_the_mean_size": 28.2, "mean_absolute_difference_in_changes_between_members_as_percent_of_their_mean_size": null}, "RPBE against HSE06": {"on_each_member's_sign": {"agree": 3, "disagree": 0}, "on_each_pair's_order": {"agree": 0, "disagree": 0, "too_close_to_tell": 3}, "mean_difference": -0.0833, "mean_absolute_difference_as_percent_of_the_mean_size": 35.2, "mean_absolute_difference_in_changes_between_members_as_percent_of_their_mean_size": null}}}, {"quantity": "the top's height over the separated reactants, with the site neutral, any molecule in the gas and any carrier at the band edge of the material that each member names, in eV", "methods_and_checks": [{"for": ["0%: a dangling bond on Si, backed by three O, with Si"], "about": "Plane-wave PAW DFT, with waves that fade out about a cutoff of 510 eV and end at 561, the one k-point (¼, ¼, ¼) and 0.01 eV of Gaussian smearing. A learned potential proposed each route, and r²SCAN and HSE06 each relaxed its ends and its elastic band, unless a member's note says otherwise. The other hybrids are single points on HSE06's path, and the other functionals on r²SCAN's. Each member has its own lowest route, so the partner atoms can differ, as well as what the series changes. A route has a start and an end. Each is this route's own local minimum, with the reactants or the products side by side, and their lowest form can lie well under it. Against 10 measured activation energies of H₂'s reaction with dangling bonds and of the H's loss, with zero-point terms, HSE06 was 0.35 eV off on average (16% of their size). That missed our marks, but beat predicting no change between like cases. The others' mean misses were: HISS 0.36 eV (17%), r²SCAN 0.39 eV (18%). At the Si and Ge of a channel, its barriers counted from H₂ in the gas were on average 0.33 eV too low (21%), and its energies to free an H atom 0.48 eV too high (18%). Some of the measured barriers count from H₂ dissolved in the oxide, which could move that first error by 0.1 eV (6%) either way. Those are all in Si, SiGe, SiC or SiO₂, and no other material's, passivant's or step's energy was checked. On SiO₂ on Si(001) (model 3): The disorder of so small a cell leaves a built-in field of about 0.5 V/nm in the film, in HSE06, which shifts its levels with depth."}, {"for": ["25%: a dangling bond on Si, backed by three O, with Si₀.₇₅Ge₀.₂₅"], "about": "Plane-wave PAW DFT, with waves that fade out about a cutoff of 510 eV and end at 561, the one k-point (¼, ¼, ¼) and 0.01 eV of Gaussian smearing. A learned potential proposed each route, and r²SCAN and HSE06 each relaxed its ends and its elastic band, unless a member's note says otherwise. The other hybrids are single points on HSE06's path, and the other functionals on r²SCAN's. Each member has its own lowest route, so the partner atoms can differ, as well as what the series changes. A route has a start and an end. Each is this route's own local minimum, with the reactants or the products side by side, and their lowest form can lie well under it. Against 10 measured activation energies of H₂'s reaction with dangling bonds and of the H's loss, with zero-point terms, HSE06 was 0.35 eV off on average (16% of their size). That missed our marks, but beat predicting no change between like cases. The others' mean misses were: HISS 0.36 eV (17%), r²SCAN 0.39 eV (18%). At the Si and Ge of a channel, its barriers counted from H₂ in the gas were on average 0.33 eV too low (21%), and its energies to free an H atom 0.48 eV too high (18%). Some of the measured barriers count from H₂ dissolved in the oxide, which could move that first error by 0.1 eV (6%) either way. Those are all in Si, SiGe, SiC or SiO₂, and no other material's, passivant's or step's energy was checked. On SiO₂ on strained Si₀.₇₅Ge₀.₂₅(001): The disorder of so small a cell leaves a built-in field of about 0.5 V/nm in the film, in HSE06, which shifts its levels with depth. The alloy's order has two planes of pure Si and two of half Ge in turn, which a trend with depth will follow. The three planes beside interface 2 have no Ge."}, {"for": ["50%: a dangling bond on Si, backed by three O, with Si₀.₅Ge₀.₅"], "about": "Plane-wave PAW DFT, with waves that fade out about a cutoff of 510 eV and end at 561, the one k-point (¼, ¼, ¼) and 0.01 eV of Gaussian smearing. A learned potential proposed each route, and r²SCAN and HSE06 each relaxed its ends and its elastic band, unless a member's note says otherwise. The other hybrids are single points on HSE06's path, and the other functionals on r²SCAN's. Each member has its own lowest route, so the partner atoms can differ, as well as what the series changes. A route has a start and an end. Each is this route's own local minimum, with the reactants or the products side by side, and their lowest form can lie well under it. Against 10 measured activation energies of H₂'s reaction with dangling bonds and of the H's loss, with zero-point terms, HSE06 was 0.35 eV off on average (16% of their size). That missed our marks, but beat predicting no change between like cases. The others' mean misses were: HISS 0.36 eV (17%), r²SCAN 0.39 eV (18%). At the Si and Ge of a channel, its barriers counted from H₂ in the gas were on average 0.33 eV too low (21%), and its energies to free an H atom 0.48 eV too high (18%). Some of the measured barriers count from H₂ dissolved in the oxide, which could move that first error by 0.1 eV (6%) either way. Those are all in Si, SiGe, SiC or SiO₂, and no other material's, passivant's or step's energy was checked. On SiO₂ on strained Si₀.₅Ge₀.₅(001): The disorder of so small a cell leaves a built-in field of about 0.5 V/nm in the film, in HSE06, which shifts its levels with depth."}], "members": [{"member": "0%: a dangling bond on Si, backed by three O, with Si", "note": "In HSE06 the program warned that an end may lie above its minimum, which would make the barrier from it too low. In r²SCAN another route's start, with the reactants placed otherwise, lies 0.14 eV under this one's, so the barrier from there is that much higher. In r²SCAN another route's end, with the products placed otherwise, lies 0.13 eV under this one's, so the barrier from there is that much higher.", "HSE06": 1.62, "HISS": 1.72, "r²SCAN": 1.39, "r²SCAN+rVV10": 1.15, "RPBE": 1.88}, {"member": "25%: a dangling bond on Si, backed by three O, with Si₀.₇₅Ge₀.₂₅", "note": "In HSE06 the program warned that an end may lie above its minimum, which would make the barrier from it too low. In r²SCAN another route's start, with the reactants placed otherwise, lies 0.13 eV under this one's, so the barrier from there is that much higher. In r²SCAN another route's end, with the products placed otherwise, lies 0.12 eV under this one's, so the barrier from there is that much higher.", "HSE06": 1.62, "HISS": 1.73, "r²SCAN": 1.39, "r²SCAN+rVV10": 1.15, "RPBE": 1.87}, {"member": "50%: a dangling bond on Si, backed by three O, with Si₀.₅Ge₀.₅", "note": "In HSE06 the program warned that an end may lie above its minimum, which would make the barrier from it too low. In r²SCAN another route's start, with the reactants placed otherwise, lies 0.14 eV under this one's, so the barrier from there is that much higher. In r²SCAN another route's end, with the products placed otherwise, lies 0.14 eV under this one's, so the barrier from there is that much higher.", "HSE06": 1.61, "HISS": 1.72, "r²SCAN": 1.38, "r²SCAN+rVV10": 1.15, "RPBE": 1.86}], "agreement": {"margin": 0.05, "all methods": {"on_each_member's_sign": {"agree": 3, "disagree": 0}, "on_each_pair's_order": {"agree": 0, "disagree": 0, "too_close_to_tell": 3}}, "HISS against HSE06": {"on_each_member's_sign": {"agree": 3, "disagree": 0}, "on_each_pair's_order": {"agree": 0, "disagree": 0, "too_close_to_tell": 3}, "mean_difference": 0.107, "mean_absolute_difference_as_percent_of_the_mean_size": 6.6, "mean_absolute_difference_in_changes_between_members_as_percent_of_their_mean_size": null}, "r²SCAN against HSE06": {"on_each_member's_sign": {"agree": 3, "disagree": 0}, "on_each_pair's_order": {"agree": 0, "disagree": 0, "too_close_to_tell": 3}, "mean_difference": -0.23, "mean_absolute_difference_as_percent_of_the_mean_size": 14.2, "mean_absolute_difference_in_changes_between_members_as_percent_of_their_mean_size": null}, "r²SCAN+rVV10 against HSE06": {"on_each_member's_sign": {"agree": 3, "disagree": 0}, "on_each_pair's_order": {"agree": 0, "disagree": 0, "too_close_to_tell": 3}, "mean_difference": -0.467, "mean_absolute_difference_as_percent_of_the_mean_size": 28.9, "mean_absolute_difference_in_changes_between_members_as_percent_of_their_mean_size": null}, "RPBE against HSE06": {"on_each_member's_sign": {"agree": 3, "disagree": 0}, "on_each_pair's_order": {"agree": 0, "disagree": 0, "too_close_to_tell": 3}, "mean_difference": 0.253, "mean_absolute_difference_as_percent_of_the_mean_size": 15.7, "mean_absolute_difference_in_changes_between_members_as_percent_of_their_mean_size": null}}}]}